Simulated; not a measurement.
{"formula": "LiMnP2S6", "space_group": "C2/c", "property": "magnetic ordering temperature, exchange couplings and magnons", "method": {"name": "r²SCAN+rVV10 fit to collinear orders' energies, with a classical Monte Carlo", "program": "The DFT code and UppASD 6.0.2", "known_error": "On insulators in our tests, it came within a quarter of the measured ordering temperature for 8 of 17, and was mostly too high."}, "notes": ["These values belong to the calculated collinear order, which may well not be the real one, and another order would have others.", "The couplings are from the energies of collinear orders, with the relaxed crystal held. 15 runs were made, in cells of up to 40 atoms. The k-meshes have 24 to 48 points.", "The Curie–Weiss temperature is much rougher than an ordering temperature, and can have the wrong sign where couplings compete.", "A coupling's neighbours are the number of such pairs that an atom of its first site has, on average.", "With the same couplings, quantum spins S would have mean-field and Curie–Weiss temperatures (S + 1)/S times as large as these classical ones.", "For Cr, Mn, Fe and Ni, r²SCAN's couplings are about 1.2 to 2.2 times too strong (judging by Alaei et al., arXiv:2504.15764). Classical spins order too low, which partly hides that in the temperature.", "The remaining notes are on the crystal's structure and ground state.", "Without a U, the gap in r²SCAN+rVV10 of a compound with moments on an open d shell can be several times too narrow.", "r²SCAN+rVV10 can choose the wrong magnetic order, or give one to a crystal that really has none."], "caution": "Some of these results are doubtful; see the notes after them.", "structure": {"cell": {"a": 6.899, "b": 10.297, "c": 11.782, "beta": 92.69}, "sites": [["Li", "4e", 0, 0.1524, 0.25], ["Mn", "4e", 0, 0.5175, 0.25], ["P", "8f", 0.1459, 0.1579, 0.7159], ["S", "8f", 0.1526, 0.3305, 0.63], ["S", "8f", 0.1641, 0.3504, 0.145], ["S", "8f", 0.1815, 0.004, 0.6167]], "relaxed_in": "r²SCAN+rVV10", "starting_structure": "a guess, made by putting other elements into another crystal's structure, and relaxing or resizing it with learned potentials"}, "values": {"neel_temperature_K": null, "mean_field_temperature_K": null, "curie_weiss_temperature_K": -13, "model_keeps_the_order": null, "magnon_bandwidth_meV": null, "mean_spins_with_what_they_induce_μB": {"Mn": 4.0}, "chief_couplings": [{"pair": "Mn–Mn", "distance_Å": 5.9, "neighbours": 2, "spins": "parallel", "J_meV": -0.14}, {"pair": "Mn–Mn", "distance_Å": 6.2, "neighbours": 4, "spins": "half opposed", "J_meV": -0.29}, {"pair": "Mn–Mn", "distance_Å": 6.9, "neighbours": 2, "spins": "opposed", "J_meV": -1.35}, {"pair": "Mn–Mn", "distance_Å": 8.22, "neighbours": 2, "spins": "half opposed", "J_meV": 0.37}, {"pair": "Mn–Mn", "distance_Å": 8.45, "neighbours": 2, "spins": "half opposed", "J_meV": 0.57}, {"pair": "Mn–Mn", "distance_Å": 8.87, "neighbours": 2, "spins": "opposed", "J_meV": -0.62}]}, "ground_state": {"method": "r²SCAN+rVV10", "program": "dft", "energy_above_hull_meV_per_atom": 23, "magnetic_order": "antiferromagnetic"}, "notes_on_the_results": {"notes": ["They are fitted to E = −Σ J e·e over pairs of unit vectors, so a positive J favours parallel spins. There are 6 couplings, out to 8.9 Å, which take in those of longer bonds. The fit has no separate term for 2 bonds within that reach, the shortest at 8.66 Å, so their couplings are either missing or taken in by others. The fit misses the energies by 0.05 meV per spin, where those energies span 4.3 meV per spin. So large a misfit could hide weak couplings that matter, so the results are rough.", "All of one atom's couplings add up to: Mn +3.66 meV. In such a sum each counts as positive where it favours this order. In the model, parallel spins lie 3.6 meV per spin above this order, with the structure held.", "Cooled in UppASD, the model ends in a spiral or canted state, 0.08 meV per spin below this order. That gain is 4.3% of the cooled state's energy. In that state the Mn–Mn pairs at 6.20 Å that are opposed in this order have a mean cosine of +0.02, and the Mn–Mn pairs at 8.45 Å that are opposed in this order have a mean cosine of +0.54. The gain is under twice what the fit misses its own energies by, so it doesn't show which state is really lower.", "In a classical Monte Carlo (UppASD) the cooled state orders at 7.0 K, against 15 K in mean field. Since that state isn't the collinear order that was calculated, neither of its temperatures is given as a value."]}, "run_times": {"this_property": ["r²SCAN+rVV10 single point, 15 runs (spin-polarised): from 12 s (20 atoms, 48 k-points) to 66 s (40 atoms, 36 k-points) on 16 vCPUs, summing to 8.2 min.", "UppASD, classical Heisenberg Monte Carlo temperature scan with the model's ground state (4 spins and 28 couplings per cell, supercells of some thousands of spins): 53 s on 16 vCPUs (AMD EPYC).", "Together these used 2.4 vCPU-hours."]}}